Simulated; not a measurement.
{"formula": "Sc2V2O7", "space_group": "Fd-3m", "property": "refractive index and optical absorption", "method": {"name": "r²SCAN+U by independent particles, moved to HSE06's gap, without excitons, local fields, phonons or spin–orbit coupling", "program": "dft", "known_error": "We have no test on magnets, and in our tests on 54 other crystals with direct gaps over 1.2 eV, it missed the refractive index measured below the gap by 3% on average."}, "notes": ["HSE06 can hold up moments and open a false gap in a compound that is really a metal, as many with one d electron or a mixed valence are.", "The onsets share the error of HSE06's gap. In our tests on seven magnetic oxides of Ti or V, HSE06's gap was 0.9 to 2.2 eV wider than the measured one.", "The remaining notes are on the crystal's structure and ground state.", "r²SCAN+U can choose the wrong magnetic order, or give one to a crystal that really has none.", "A U can give moments to a compound with one d electron that really has none, as it does the metal SrVO₃, and VO₂, whose ions really pair."], "caution": "Some of these results are doubtful; see the notes after them.", "values": {"refractive_index_at_long_wavelengths": 2.36, "electronic_permittivity": 5.57, "refractive_index_at_589_nm": 2.49, "abbe_number": null, "onset_of_direct_absorption_at_1_per_μm_eV": 2.75, "onset_above_band_gap_eV": 0.59, "onset_of_direct_absorption_at_10_per_μm_eV": 2.94, "direct_absorption_at_589_nm_per_μm": 0, "efficiency_of_an_ideal_solar_cell_0.5_μm_thick_by_direct_absorption_percent": 6.1}, "structure": {"origin_choice": 2, "cell": {"a": 9.694}, "sites": [["Sc", "16c", 0, 0, 0], ["V", "16d", 0.5, 0.5, 0.5], ["O", "8a", 0.125, 0.125, 0.125], ["O", "48f", 0.4128, 0.125, 0.125]], "relaxed_in": "r²SCAN+U (U = 1 eV on V)", "starting_structure": "a calculated one from the Alexandria database"}, "ground_state": {"method": "r²SCAN+U", "program": "dft", "energy_above_hull_meV_per_atom": 56, "magnetic_order": "ferromagnetic"}, "notes_on_the_results": {"notes": ["Every transition is moved up by 1.60 eV, which makes the least direct gap 2.69 eV, as in HSE06. The band gap in HSE06 is 2.16 eV, and without phonons nothing is absorbed between the two.", "The transition across r²SCAN+U's least direct gap, at Γ, is forbidden or nearly so: its Kane energy 2|p|²/m is under 0.01 eV. The first transition at that point whose mean Kane energy is 1 eV or more lies 0.63 eV higher.", "Up to 10 eV, the mean ε₂, smoothed, has peaks of 1.9 at 3.1 eV, 4.8 at 4.9 eV, 4.7 at 6.1 eV and 9.0 at 7.9 eV.", "The index rises by 0.1500 from 656 to 486 nm, for an Abbe number of 9.9, which doesn't count, since the crystal absorbs at or near those wavelengths.", "Sunlight (AM1.5G) offers 11.3 mA/cm² above the band gap of 2.16 eV, of which a film 500 nm thick on a mirror, with no reflection at its front, absorbs 3.6 by direct transitions. With only the radiative loss of a perfect absorber with that gap, a film's efficiency would be 6.1%. With so indirect a gap a real film also absorbs with a phonon's help, as silicon does, and could be far more efficient. That is as uncertain as the absorption near the edge.", "The shift exceeds the gap that it corrects, so the strength of the absorption near the edge is uncertain. Where that absorption is strong, the index is uncertain too, even at long wavelengths. In a magnet one shift for all transitions is crude, and those within an ion's own shell, which colour many such crystals, are missing.", "The remaining notes are on the crystal's structure and ground state.", "Another structure of this formula, one from the Materials Project in space group C2/m, lies 38 meV per atom below the crystal.", "The gap depends on the magnetic order: on the k-points of the final runs in r²SCAN+U, an order with opposed spins at +5.1 meV per V has a gap about 0.4 eV wider than the given order's."]}, "run_times": {"this_property": ["HSE06 single point with band energies (22 atoms, 3×3×3 k-mesh, bands at 3 k-points, spin-polarised): 37 s on 16 vCPUs (AMD EPYC).", "r²SCAN+U single point with independent-particle optics, 2 runs (22 atoms, 6×6×6 k-mesh, spin-polarised): 55 s (1 k-point for the optics, 68 empty bands) and 8.7 min (95 empty bands) on 4 vCPUs (AMD EPYC).", "Together these used 48 vCPU-minutes."]}}